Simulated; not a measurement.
{"formula": "Ba2Pd4SnGe3", "space_group": "P-4m2", "property": "orbital make-up of the electronic states", "method": {"name": "r²SCAN, with Löwdin's projections of the states", "program": "our DFT code", "known_error": "In our tests on 61 crystals, our DFT code and VASP agreed within 0.05 eV on a centre and 1 point on a share nine times in ten, but another choice of orbitals often changes a share by 10 to 60% of itself, and typically moves a centre by 0.1 eV, or by 0.3 for an early metal's d and 0.7 for a metal's p."}, "notes": ["Our DFT code projects the states on free atoms' orbitals, made orthogonal by Löwdin's method, and our own script averages over energy, so counts and shares are approximate.", "A shell's centre is the mean energy of the middle 80% of its filled states, over all its element's atoms, and its marks are the means around their 10% and 90% points. Its count includes its share of the bonds, so a formally empty shell has one too.", "Energies are from the Fermi level, and states are counted down to −12 eV, or −17 for Ba 5p, Sn 5s, Sn 5p, Ge 4s and Ge 4p. A shell may have gaps between its marks, so its centre is a mean and needn't be a level. Weight in a distant band can pull a mark far out, and the centre too.", "Densities of states are of both spins, and are converged to about 5%, except beside narrow peaks and in dips. Those at the Fermi level are averaged over about 0.1 eV, so beside a steep edge they take in its tail.", "The rest of the states lies in shells that aren't named, such as most elements' outer s, or in no orbital, as between the atoms. Most metals' empty p shells aren't projected on, so their neighbours' counts and shares take in part of that weight.", "The empty d shell of Ba is projected on for the shares, and not for the counts.", "The d shell of Ba is wide enough to take in part of the neighbours' states, so its weight at the Fermi level can be too high.", "These states are calculated without spin–orbit coupling, which would split Ba 5p and Sn 5p."], "structure": {"cell": {"a": 4.561, "c": 10.518}, "sites": [["Ba", "2g", 0, 0.5, 0.2455], ["Pd", "1a", 0, 0, 0], ["Pd", "1b", 0.5, 0.5, 0], ["Pd", "2g", 0, 0.5, 0.6373], ["Sn", "1c", 0.5, 0.5, 0.5], ["Ge", "1d", 0, 0, 0.5], ["Ge", "2g", 0, 0.5, 0.8884]], "relaxed_in": "r²SCAN", "starting_structure": "a calculated one from the Alexandria database"}, "values": {"filled_shells": {"Ba 5p": {"electrons_per_atom": 6.0, "centre_eV": -13.3, "lower_mark_eV": -13.5, "upper_mark_eV": -12.0}, "Pd 4d": {"electrons_per_atom": 9.3, "centre_eV": -3.26, "lower_mark_eV": -4.5, "upper_mark_eV": -1.9}, "Sn 5s": {"electrons_per_atom": 1.5, "centre_eV": -7.21, "lower_mark_eV": -9.5, "upper_mark_eV": -1.8}, "Sn 5p": {"electrons_per_atom": 2.8, "centre_eV": -2.75, "lower_mark_eV": -7.2, "upper_mark_eV": -0.4}, "Ge 4s": {"electrons_per_atom": 1.6, "centre_eV": -8.46, "lower_mark_eV": -9.6, "upper_mark_eV": -2.7}, "Ge 4p": {"electrons_per_atom": 3.0, "centre_eV": -2.78, "lower_mark_eV": -5.4, "upper_mark_eV": -0.4}}, "states_at_the_fermi_level_per_eV_per_atom": 0.54, "mean_states_per_eV_per_atom_in_ranges_from_the_fermi_level": {"−1.5 to 0 eV": 0.53, "−0.3 to 0 eV": 0.58, "0 to 0.3 eV": 0.5, "0 to 1.5 eV": 0.44}, "shares_at_the_fermi_level_percent": {"Ge 4p": 39, "Pd 4d": 22, "Ba 5d": 19, "Sn 5p": 10, "Ge 4s": 3, "Sn 5s": 1, "the rest": 7}, "states_at_the_fermi_level_per_eV_per_atom_of_its_element": {"Ba 5d": 0.52, "Pd 4d": 0.3, "Sn 5s": 0.048, "Sn 5p": 0.53, "Ge 4s": 0.046, "Ge 4p": 0.7}}, "ground_state": {"method": "r²SCAN", "program": "our DFT code", "energy_above_hull_meV_per_atom": 44, "magnetic_order": "none"}, "notes_on_the_results": {"notes": ["Within 1.5 eV of the Fermi level the density of states, per eV and atom and averaged over about 0.1 eV, is highest (0.66) at −0.85 eV. Within 1.5 eV of the Fermi level it is lowest (0.31) at the upper end of that range."]}, "run_times": {"this_property": ["Our DFT code, r²SCAN single point with density of states, 2 runs (10 atoms, 256 k-points, 1,575-point k-mesh for the density of states): 30 to 39 s each on 16 vCPUs (AMD EPYC).", "Of these, the runs added for the analysis of the shells (methods run: r²SCAN) used 8.0 vCPU-minutes.", "Of these, the runs added for the analysis of the Fermi level (methods run: r²SCAN) used 10 vCPU-minutes.", "A calculation may also rest on runs that weren't added for it."]}}